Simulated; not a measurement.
{"formula": "Cs5Au4I", "space_group": "P4/mmm", "property": "band gap", "method": {"name": "HSE06, without phonons or spin–orbit coupling, but for the values that name the coupling", "program": "dft", "known_error": "In our tests on 150 semiconductors to which it gave 1 to 4 eV, HSE06 missed the measured gap by 0.3 eV on average, and was up to about 1 eV too narrow in ionic ones."}, "notes": ["The change that spin–orbit coupling makes to the gap is from HSE06 made self-consistent with it."], "values": {"band_gap_eV": 1.55, "gap_type": "indirect", "valence_top_at": "M", "conduction_bottom_at": "R", "least_direct_gap_eV": 2.19, "least_direct_gap_at": "M", "band_gap_with_spin_orbit_eV": 1.52, "least_direct_gap_with_spin_orbit_eV": 1.89}, "structure": {"cell": {"a": 4.361, "c": 21.632}, "sites": [["Cs", "1a", 0, 0, 0], ["Cs", "2g", 0, 0, 0.1942], ["Cs", "2g", 0, 0, 0.3902], ["Au", "2h", 0.5, 0.5, 0.0972], ["Au", "2h", 0.5, 0.5, 0.2903], ["I", "1d", 0.5, 0.5, 0.5]], "relaxed_in": "r²SCAN", "starting_structure": "a calculated one from the Alexandria database"}, "ground_state": {"method": "r²SCAN", "program": "dft", "energy_above_hull_meV_per_atom": 13, "band_gap_eV": 1.64, "band_gap_with_spin_orbit_eV": 1.61, "magnetic_order": "none"}, "run_times": {"this_property": ["HSE06 single point with band energies, 2 runs (10 atoms): 13 s (16 k-points, bands at 1 k-point) and 28 s (36 k-points, bands at 3 k-points) on 16 vCPUs.", "HSE06+SOC single point with band energies (10 atoms, 16 k-points, bands at 1 k-point): 54 s on 32 vCPUs (Intel Xeon).", "Together these used 40 vCPU-minutes."]}}